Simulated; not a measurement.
{"formula": "Ca5Ge3O11", "space_group": "P-1", "property": "point defect", "of": {"defect": "interstitial O"}, "method": {"name": "r²SCAN supercell at one k-point, searched from several starting structures in PBEsol, relaxed in VASP, given its energies by single points in our DFT code, corrected for its size, and set against HSE06's band edges", "program": "VASP 6.6.1 for the supercells' structures, with our DFT code for their energies, our DFT code for the band edges and the permittivity, and pydefect 0.10.1 for the correction", "known_error": "This sort of defect wasn't checked systematically, but donors' levels deeper than 0.1 eV were 0.4 eV from measured ones on average, and anion vacancies' 0.6 eV; formation energies were 0.5 eV off for Schottky and Frenkel pairs, nearly all in halides, and a like calculation of neutral oxygen vacancies was 0.8 eV off. All those tests but the oxygen vacancies' had VASP's energies for the supercells, and not our DFT code's. The cells weren't relaxed again in our DFT code, which would usually change the energies only slightly."}, "notes": ["Charges from +2 to −2 were calculated, in a supercell of 114 atoms whose images lie 10.9 Å apart. There, at one mean-value k-point, away from Γ, VASP relaxed 16 defect structures with PBEsol, and then, with r²SCAN, the best at each charge that the defect held. A relaxation stops, often at its first step in the second functional, once it is predicted to gain under 4 meV more in the first or 8 meV in the second, and that gain is counted. One that runs out of steps may have up to 50 meV left. The size correction (after Kumagai and Oba) uses a static permittivity of 8.8 to 12.8 by axis.", "The remaining notes are on the crystal's structure and ground state.", "The gap in r²SCAN is typically 20 to 30% too narrow, by our tests."], "caution": "Some of these results are doubtful; see the notes after them.", "values": {"host_band_gap_eV": 5.19, "stable_charges": [1, 0, -1, -2], "transition_levels": [{"charges": "+1/0", "above_valence_band_eV": 0.64, "below_conduction_band_eV": 4.55}, {"charges": "0/-1", "above_valence_band_eV": 2.47, "below_conduction_band_eV": 2.72}, {"charges": "-1/-2", "above_valence_band_eV": 2.9, "below_conduction_band_eV": 2.29}], "formation_energy_with_fermi_level_at_valence_band_top_eV": {"+2": 1.2, "+1": 1.12, "0": 1.76, "-1": 4.23, "-2": 7.13}, "formation_energy_with_fermi_level_in_mid_gap_eV": 1.64, "growth_for_these_energies": {"favours_the_defect": "most", "chemical_potentials_from_elements_at_0_K_eV": {"O": -1.1}, "in_equilibrium_with": ["the phases into which the crystal would decompose, in its place", "O₂ gas at 1000 K and 1 bar"]}, "opposite_growth": {"chemical_potentials_from_elements_at_0_K_eV": {"O": -2.87}, "in_equilibrium_with": ["the phases into which the crystal would decompose, in its place", "elemental Ge", "solid CaGeO₃ from the Materials Project", "solid Ca₂GeO₄ from the Materials Project"], "adds_to_formation_energy_eV": 1.77}, "unpaired_electrons": {"+1": 1, "0": 0, "-1": 1, "-2": 0}}, "structure": {"cell": {"a": 6.96, "b": 6.981, "c": 11.019, "alpha": 85.45, "beta": 84.47, "gamma": 77.53}, "sites": [["Ca", "2i", 0.0032, 0.0325, 0.2431], ["Ca", "2i", 0.0747, 0.4506, 0.7536], ["Ca", "2i", 0.2887, 0.7009, 0.0044], ["Ca", "2i", 0.318, 0.6743, 0.4931], ["Ca", "2i", 0.4596, 0.0947, 0.7681], ["Ge", "2i", 0.1939, 0.1828, 0.4636], ["Ge", "2i", 0.2059, 0.2142, 0.0159], ["Ge", "2i", 0.4542, 0.4263, 0.2675], ["O", "2i", 0.0107, 0.6859, 0.8946], ["O", "2i", 0.0251, 0.7118, 0.6051], ["O", "2i", 0.1319, 0.1533, 0.8766], ["O", "2i", 0.1645, 0.1579, 0.621], ["O", "2i", 0.248, 0.5779, 0.2117], ["O", "2i", 0.2834, 0.9664, 0.3873], ["O", "2i", 0.2924, 0.9941, 0.1025], ["O", "2i", 0.3658, 0.3414, 0.4237], ["O", "2i", 0.3742, 0.3612, 0.9633], ["O", "2i", 0.3991, 0.7788, 0.7956], ["O", "2i", 0.4085, 0.4274, 0.6696]], "relaxed_in": "r²SCAN", "starting_structure": "a measured one from the Crystallography Open Database"}, "ground_state": {"method": "r²SCAN", "program": "our DFT code", "energy_above_hull_meV_per_atom": 10, "magnetic_order": "none"}, "notes_on_the_results": {"notes": ["Aligned by the mean electrostatic potential, HSE06's valence-band top lies 0.76 eV below r²SCAN's, and its conduction-band bottom 0.31 eV above r²SCAN's, whose gap is 4.11 eV with the supercell's settings. Unless it is said below, a deep level stays put while those edges move, so its depth changes by that edge's shift.", "The formation energies and levels are from single points in our DFT code with r²SCAN, at the same k-point, on the structures that VASP relaxed: the perfect cell's and the defect's at charges of +2, +1, 0, −1 and −2. The elements' energies are our DFT code's too, as the chemical potentials are. The structures, the spins, the orbitals that decide which states count and the relaxation that follows a capture are VASP's. So are r²SCAN's own gap and band edges above, and the energy by which the perfect crystal traps a carrier, which therefore compares only roughly with the energies here.", "At a charge of −2, it has 2 Ge at 1.84 to 2.10 Å and 2 Ca at 2.51 to 2.58 Å. At a charge of −1, with one unpaired electron and 72% of the atoms' spin on one O, it has 3 Ca at 2.24 to 2.32 Å and 2 O at 2.37 to 2.71 Å, and one O atom has moved 1.0 Å away from it. At a charge of 0, it has 1 O at 1.49 Å. At a charge of +1, with one unpaired electron and 90% of the atoms' spin on two O, it has 1 O at 1.36 Å, and one Ge atom has moved 0.9 Å away from it.", "At a charge of +2 it or the atoms near it can rearrange, but the best such structure that was found misses being stable by 0.08 eV where it comes nearest: it has 1 O at 1.33 Å, and one Ge atom has moved 0.9 Å away from it.", "These energies put the crystal 10 meV per atom above its competing phases of other formulas, which is within the functional's error, so it is taken as level with them, which narrows the chemical potentials' range or fixes them. From its element at 0 K, whatever else that would form, it costs 1.10 eV less.", "At a charge of 0 the defect can capture an electron from the conduction-band bottom, which frees 2.73 eV. Its luminescence isn't settled, since with the atoms held the charge of −1 didn't stay on the defect, so these numbers are only for information. The atoms then move, and give 3.08 eV to phonons, which is more than that, so it gives off no light. Of that relaxation, 0.23 eV is the correction for the cell's size, mostly for the ions' polarisation beyond it. The motion and its forces are only those within the cell. By the forces that set off that motion, the phonons' mean energy is 15 meV, and so the Huang–Rhys factor is 208. The two states' parabolas cross 0.01 eV up, which is the classical barrier to capture without light. Any error in HSE06's gap passes into these energies. Stiff modes rule the phonons' mean energy, so the Huang–Rhys factor is a lower bound.", "O₂ is taken as no richer than at 1000 K and 1 bar, and all else is at 0 K. With the Fermi level less than 1.63 eV below the conduction-band bottom its energy is below zero, so it would form until it had pushed the Fermi level back.", "The level (+1/0) lies inside r²SCAN's own valence band, and would leave the gap if it moved with that edge to HSE06's. By this method, the last hole at a charge of +1 is bound hardly more deeply, if at all, than one that traps itself in the perfect crystal, which gains 1.06 eV with its self-interaction avoided. So it may belong or pass to the host, and that charge may not be stable. Each charge's spin was chosen at a k-point that splits degenerate levels, and in PBEsol unless another came close there, so a higher one may be the true one. Only its likeliest places were calculated, so a lower one may have been missed. Only the nearest neighbours are listed, so longer bonds may be left out. HSE06 often makes so wide a gap too narrow, by a few tenths of an eV or, in the widest, by over 2 eV, so levels may lie further from one edge or both than is given, and one just inside the true gap may be missed. The edges' error also passes into the formation energies of charged states, and of those with a shallow or localised carrier."]}, "run_times": {"this_property": ["Our DFT code, r²SCAN single point (38 atoms, 18 k-points): 9 s on 16 vCPUs (AMD EPYC).", "Our DFT code, r²SCAN single point, 6 runs (1 k-point): from 90 s (114 atoms) to 6.0 min (115 atoms, spin-polarised, charged cell) on 4 vCPUs (Intel Xeon), summing to 18 min.", "Our DFT code, HSE06 single point with band energies (38 atoms, 12 k-points, bands at 2 k-points): 4.3 min on 16 vCPUs (AMD EPYC).", "Our DFT code, r²SCAN single point with band energies (38 atoms, 48 k-points, bands at 4 k-points): 20 s on 16 vCPUs (AMD EPYC).", "Our DFT code, r²SCAN DFPT Γ-point phonons, permittivity and Born charges with their ground state (38 atoms, 18 k-points, further k-points of its own for the field's response): 2.5 min on 16 vCPUs (AMD EPYC).", "pydefect, finite-size charge corrections, 19 runs: 2 to 4 s each on 4 vCPUs, summing to 56 s.", "Its runs, timed or not, include those on the perfect crystal, and any on an element, but not those behind its hull of competing phases."]}}